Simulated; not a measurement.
{"formula": "Li3Al2", "space_group": "R-3m", "property": "relaxed structure and ground state", "method": {"name": "PBE", "program": "VASP 6.6.1", "in_general": "The crystal is relaxed with density functional theory in VASP, a plane-wave PAW code, using PBE, a GGA functional, with spin. DFT starts from a learned potential's guess (PET-MAD or PET-OMat) where that lies near the starting structure, and from the starting structure too where the guess goes far. A few collinear magnetic orders are tried wherever a moment survives, and the relaxation keeps the starting symmetry unless such an order lowers it. All this is at 0 K, for perfectly ordered crystals, without zero-point energy, spin–orbit coupling, a Hubbard U or long-range dispersion forces. VASP gives the energies, forces and stresses, and our own optimiser moves the atoms and the cell, with the stress corrected for the finite cutoff."}, "values": {"volume_Å3_per_atom": 16.13, "density_g_per_cm3": 1.54, "formation_energy_eV_per_atom": -0.192, "band_gap_eV": 0.0, "magnetic_order": "none"}, "structure": {"cell": {"a": 4.458, "c": 14.054}, "sites": [["Li", "3a", 0, 0, 0], ["Li", "6c", 0, 0, 0.4028], ["Al", "6c", 0, 0, 0.1976]], "relaxed_in": "PBE", "starting_structure": "a calculated one from the Materials Project", "before_relaxation": {"space_group": "R-3m", "cell": {"a": 4.434, "c": 14.119}, "sites": [["Li", "3a", 0, 0, 0], ["Li", "6c", 0, 0, 0.4022], ["Al", "6c", 0, 0, 0.1964]]}}, "notes_on_the_results": {"notes": ["Relaxed Li₃Al₂: space group R-3m, 5 atoms in the primitive cell, 16.13 Å³ per atom, 1.54 g/cm³", "Neighbours: Li1 has 6 Li at 2.75 Å and 8 Al (2 at 2.78 and 6 at 3.20 Å). Li2 has 7 Li (1 at 2.73, 3 at 2.75 and 3 at 3.23 Å) and 7 Al (3 at 2.74, 1 at 2.88 and 3 at 3.14 Å). Al has 3 Al at 2.72 Å and 11 Li at 2.74 to 3.20 Å.", "Formation energy: −0.192 eV per atom, from bcc Li (space group Im-3m) and fcc Al (space group Fm-3m).", "Magnetism: no moments survive from a start with parallel spins.", "Band gap (PBE): none, so it is a metal. The density of states at the Fermi level, averaged over about 0.1 eV, is 0.20 per eV per atom."]}, "run_times": {"this_calculation": ["VASP, PBE single point, 2 runs (5 atoms): 13 s (4×4×4 k-mesh, spin-polarised, light settings) and 13 s (675 k-points) on 16 vCPUs (AMD EPYC).", "The learned potential PET-OMat, finite-difference Hessian to precondition DFT's relaxation, 2 runs (5 atoms): 9 to 10 s each on 4 vCPUs (AMD EPYC).", "VASP, PBE relaxation, 2 runs (5 atoms, 3 steps): 19 s (245 k-points) and 27 s (675 k-points) on 16 vCPUs (AMD EPYC).", "VASP, PBE single point with band energies (5 atoms, 675 k-points, bands at 165 k-points): 15 s on 16 vCPUs (Intel Xeon).", "Together these used 24 vCPU-minutes."]}}